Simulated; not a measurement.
{"formula": "Ba2Pt4InAs3", "space_group": "P-4m2", "property": "plasma frequency and Fermi velocity", "method": {"name": "r²SCAN", "program": "The DFT code and BoltzTraP2 26.3.1", "known_error": "In our tests on 28 metals, its plasma frequencies missed the measured ones by 13% in the median and were mostly too high, most of all in the magnets Fe and FeSn, at 1.7 and 2.6 times the measured."}, "notes": ["BoltzTraP2 interpolated the bands from 600 irreducible k-points. The sums over the Fermi surface are at 300 K, without spin–orbit coupling. The plasma frequency is Drude's, unscreened. All electrons are taken to have one mean free path λ, which isn't calculated. Correlations that make electrons heavier are left out."], "structure": {"cell": {"a": 4.582, "c": 10.368}, "sites": [["Ba", "2g", 0, 0.5, 0.2437], ["Pt", "1a", 0, 0, 0], ["Pt", "1b", 0.5, 0.5, 0], ["Pt", "2g", 0, 0.5, 0.634], ["In", "1c", 0.5, 0.5, 0.5], ["As", "1d", 0, 0, 0.5], ["As", "2g", 0, 0.5, 0.8817]], "relaxed_in": "r²SCAN", "starting_structure": "a calculated one from the Alexandria database"}, "values": {"plasma_frequency_eV": 3.75, "rms_fermi_velocity_1e5_m_per_s": 4.44, "resistivity_times_mean_free_path_1e-16_ohm_m2": 16.7, "lowest_plasma_frequency_eV": 2.15, "highest_plasma_frequency_eV": 4.33, "resistivity_times_mean_free_path_along_best_axis_1e-16_ohm_m2": 12.6, "resistivity_times_mean_free_path_along_worst_axis_1e-16_ohm_m2": 48.6}, "ground_state": {"method": "r²SCAN", "program": "dft", "energy_above_hull_meV_per_atom": 136, "magnetic_order": "none"}, "notes_on_the_results": {"notes": ["The plasma frequency is 4.33 eV in the ab plane and 2.15 along c, with a root mean square of 3.75. On their own k-mesh, these sums have 0.59 states per eV and atom at the Fermi level.", "The resistivity times λ is 12.6 × 10⁻¹⁶ Ω m² in the ab plane and 48.6 along c, with a harmonic mean of 16.7."]}, "run_times": {"this_property": ["r²SCAN single point with band energies (10 atoms, 196 k-points, bands at 50 k-points): 29 s on 4 vCPUs (Intel Xeon).", "r²SCAN single point with band energies, 6 runs (10 atoms, 196 k-points): from 10 s (bands at 252 k-points) to 54 s (bands at 320 k-points) on 16 vCPUs, summing to 2.5 min.", "BoltzTraP2, band interpolation and Boltzmann transport, 4 runs (10 atoms, 6 bands): from 5 s (50 irreducible k-points) to 6 s (600 irreducible k-points) on 4 vCPUs (Intel Xeon), summing to 21 s.", "Together these used 44 vCPU-minutes."]}}